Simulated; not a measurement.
{"formula": "LaNbO4", "space_group": "Cmc2_1", "property": "effective masses", "method": {"name": "r²SCAN without spin–orbit coupling or phonons, as the bare bands' conductivity masses, averaged over each edge's carriers at 300 K", "program": "The DFT code and BoltzTraP2 26.3.1", "known_error": "We have no test on bands as narrow as its holes', whose masses depend strongly on the functional, and whose real carriers often hop as small polarons, while in our tests the electrons' masses of 12 semiconductors were 8% off HSE06's."}, "notes": ["A carrier's mass is the harmonic mean over directions.", "The distance to the next band is the least at one k-point, among the states within 0.1 eV of the edge.", "Coordinates of k are in the reciprocal axes of the conventional cell.", "The remaining notes are on the crystal's structure and ground state.", "In a wide-gap oxide of Ti, V, Nb, Ta, Mo or W, the gap in r²SCAN is typically 0 to 15% below the measured edge of absorption, by our tests."], "caution": "The crystal's structure or ground state is in some doubt; see the notes after the results.", "structure": {"cell": {"a": 3.947, "b": 14.639, "c": 5.682}, "sites": [["La", "4a", 0, 0.1702, 0], ["Nb", "4a", 0, 0.4148, 0.0497], ["O", "4a", 0, 0.0861, 0.5923], ["O", "4a", 0, 0.2998, 0.2585], ["O", "4a", 0, 0.3377, 0.7868], ["O", "4a", 0, 0.4682, 0.4037]], "relaxed_in": "r²SCAN", "starting_structure": "a calculated one from the Alexandria database"}, "values": {"electron_mass_mₑ": 1.7, "electron_masses_by_direction_mₑ": {"along a": 0.89, "along c": 2.5, "along b": 3.5}, "electron_density_of_states_mass_mₑ": 3.7, "effective_density_of_conduction_states_at_300_K_per_cm3": 1.8e+20, "conduction_bottom_at": "near k = (0, 1, 0.44)", "distance_to_the_next_conduction_band_eV": 0.0, "hole_mass_mₑ": 3.4, "hole_masses_by_direction_mₑ": {"along a": 1.4, "along c": 9.4, "along b": 21}, "hole_density_of_states_mass_mₑ": 10, "effective_density_of_valence_states_at_300_K_per_cm3": 8.2e+20, "valence_top_at": "near k = (0.5, 0.53, 0.3)", "distance_to_the_next_valence_band_eV": 0.0}, "ground_state": {"method": "r²SCAN", "program": "dft", "energy_above_hull_meV_per_atom": 33, "magnetic_order": "none"}, "notes_on_the_results": {"notes": ["The remaining notes are on the crystal's structure and ground state.", "The crystal lies 33 meV per atom above another structure of this formula, a measured one (COD 1525401) in space group C2/c."]}, "run_times": {"this_property": ["r²SCAN single point with band energies, 3 runs (12 atoms, 60 k-points): from 10 s (bands at 2 k-points) to 26 s (bands at 80 k-points) on 4 vCPUs (AMD EPYC), summing to 55 s.", "r²SCAN single point with band energies, 4 runs (12 atoms, 60 k-points): from 14 s (bands at 274 k-points) to 18 s (bands at 320 k-points) on 16 vCPUs (AMD EPYC), summing to 62 s.", "BoltzTraP2, band interpolation and Boltzmann transport (12 atoms, 7 bands, 600 irreducible k-points): 31 s on 4 vCPUs (AMD EPYC).", "Together these used 22 vCPU-minutes."]}}